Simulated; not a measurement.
{"formula": "Co2In9", "space_group": "P2_1/c", "property": "relaxed structure and formation energy", "method": {"name": "r²SCAN", "program": "dft", "known_error": "On alloys and other crystals with few anions or none in our tests, it missed measured formation enthalpies by 0.05 eV per atom and volumes by 1.5% on average. Its competing phases and elements may have used any of our builds. Put on one zero, their energies agreed within 0.13 meV per atom in nine of ten, but about one magnetic run in fifty ended in another state."}, "notes": ["A learned potential took the relaxation's first steps, and DFT finished it. No distortion of lower symmetry was looked for, except any that an order of spins or orbitals brings, so the crystal may be unstable against one.", "The hull is built from a list of measured and predicted phases of these elements, in the same method. Most of those were relaxed by a learned potential and then loosely by DFT, which in a few left the potential's cell as it was.", "In our tests the cohesive energies of 22 transition metals missed by 0.4 eV per atom on average, and a compound carries its elements' errors in proportion.", "The states at the Fermi level are averaged over about 0.1 eV.", "A label such as In1 counts that element's sites, in the structure's order.", "Our list of phases has no other structure of this formula, so none was compared.", "r²SCAN puts the magnetic metals Cr, Fe and Co too low in energy beside many of their compounds, so one that has been made can seem unstable, most of all where that element is among its competing phases. In our tests, the formation energies of CoSb, Co₂P, Zr₂Co, HfCo₂, FeGe, FeSi and Cr₃Si lay about 0.1 to 0.2 eV per atom above measured ones, but those of Pt's alloys with Cr or Fe (CrPt₃, FePt, FePt₃ and Fe₃Pt) lay about as far below."], "values": {"formation_energy_eV_per_atom": 0.032, "energy_above_hull_meV_per_atom": 48, "cohesive_energy_eV_per_atom": 2.79, "band_gap_eV": 0.0, "states_at_fermi_level_per_eV_per_atom": 0.36, "unenhanced_sommerfeld_coefficient_mJ_per_K2_per_mol_of_atoms": 0.84, "density_g_per_cm3": 8.24, "volume_Å3_per_atom": 21.08, "magnetic_order": "none", "dimensions_of_bonding": 3, "is_polar": false, "nearest_neighbours_Å": {"Co–In": 2.6}, "neighbours": {"Co": "9 In at 2.60 to 2.90 Å", "In1": "2 Co at 2.60 Å (180° apart) and 8 In at 3.01 to 3.06 Å", "In2": "2 Co at 2.70 and 2.74 Å and 8 In at 3.00 to 3.34 Å", "In3": "2 Co at 2.72 and 2.73 Å and 9 In at 3.00 to 3.39 Å", "In4": "2 Co at 2.79 and 2.90 Å and 10 In at 3.01 to 3.33 Å [distorted cuboctahedron]", "In5": "2 Co at 2.71 and 2.79 Å and 8 In at 3.06 to 3.39 Å"}, "lowest_mixture_of_other_formulas": [{"formula": "In", "space_group": "Cmce", "share_of_atoms": 0.818, "formation_energy_eV_per_atom": -0.019, "lies_below_the_elements_reference": true, "structure_is_by_analogy": true}, {"formula": "Co", "share_of_atoms": 0.182}], "energy_above_that_mixture_meV_per_atom": 48}, "structure": {"cell": {"a": 6.946, "b": 6.958, "c": 9.611, "beta": 93.11}, "sites": [["Co", "4e", 0.258, 0.124, 0.8358], ["In", "2a", 0, 0, 0], ["In", "4e", 0.0815, 0.6981, 0.225], ["In", "4e", 0.22, 0.128, 0.5531], ["In", "4e", 0.3899, 0.6896, 0.4953], ["In", "4e", 0.4095, 0.0296, 0.2716]], "relaxed_in": "r²SCAN", "before_relaxation": {"source": "a guess, made by putting other elements into another crystal's structure, and relaxing or resizing it with learned potentials", "space_group": "P2_1/c", "cell": {"a": 6.914, "b": 6.979, "c": 9.668, "beta": 94.57}, "sites": [["Co", "4e", 0.2586, 0.1258, 0.8383], ["In", "2a", 0, 0, 0], ["In", "4e", 0.0814, 0.6953, 0.2259], ["In", "4e", 0.2178, 0.1288, 0.5563], ["In", "4e", 0.3916, 0.6896, 0.495], ["In", "4e", 0.4078, 0.0285, 0.2741]]}}, "notes_on_the_results": {"notes": ["The formation energy is relative to ferromagnetic fcc Co (lower in r²SCAN than its usual form) and tetragonal In.", "The relaxed crystal is itself among the listed phases, one built by analogy with a form of Co₂Al₉.", "No lower state came from starting with parallel or opposed spins. The first, coarse run had moments, which died in the relaxation."]}, "run_times": {"relaxation_and_ground_state": ["The learned potential PET-OMat, first guess at the structure, which DFT may not use (22 atoms): 7 s on 4 vCPUs (AMD EPYC).", "r²SCAN single point, 11 runs: from 13 s (22 atoms, 96 k-points, light settings) to 1.9 min (22 atoms, 96 k-points, spin-polarised, light settings) on 16 vCPUs (Intel Xeon), summing to 7.8 min.", "r²SCAN relaxation, 3 runs (22 atoms): from 36 s (200 k-points, 4 steps) to 83 s (90 k-points, spin-polarised, 7 steps) on 16 vCPUs (Intel Xeon), summing to 3.2 min.", "r²SCAN single point with band energies (22 atoms, 96 k-points, bands at 164 k-points): 53 s on 16 vCPUs (Intel Xeon).", "Together these used 3.2 vCPU-hours."]}}